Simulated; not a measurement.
{"material": "amorphous Si₆₈Ba₁₆Al₁₀P₆ oxide", "nominal_atomic_percent": {"Al": 3.55, "Ba": 5.67, "O": 64.54, "P": 2.13, "Si": 24.11}, "how_its_cells_were_made": "The learned potential PET-MAD-S 1.6 cooled 6 melts of about 101 atoms (starting temperature 4000 to 4300 K) at 88 to 94 K/ps, with its pressure corrected to DFT's, to 45% of their starting temperature, and then to 300 K in a few ps. VASP, in r²SCAN+rVV10 without spin, then relaxed each glass's atoms and volume at 0 K. Springs kept the hot anions from pairing. So fast a quench leaves more disorder than a real glass has, and the composition may really crystallise or unmix.", "cell": "Number 4 of 6. One cell's values scatter about the glass's.", "atoms_in_the_cell": {"Al": 4, "Ba": 6, "O": 67, "P": 2, "Si": 25}, "structure": {"method": "A learned potential's quench, last relaxed in r²SCAN+rVV10 by our DFT code.", "cubic_cell_side_angstrom": 11.443, "positions_angstrom": {"Al": [[7.49, 2.01, 8.64], [4.54, 10.73, 5.32], [10.75, 1.49, 1.41], [5.4, 6.11, 0.92]], "Ba": [[7.76, 8.88, 6.36], [3.32, 0.15, 1.28], [8.2, 7.56, 2.44], [4.28, 3.71, 9.63], [2.38, 7.35, 9.65], [6.93, 2.9, 2.33]], "O": [[4.82, 6.34, 9.45], [11.06, 1.14, 9.59], [7.41, 6.24, 4.81], [11.18, 8.81, 2.62], [10.33, 9.8, 7.53], [5.43, 4.56, 4.51], [0.31, 0.26, 0.59], [8.33, 4.9, 1.56], [2.67, 2.52, 2.88], [1.85, 4.51, 9.46], [7.9, 10.37, 2.67], [7.26, 3.75, 8.88], [5.97, 2.23, 5.35], [2.0, 1.36, 7.48], [7.66, 9.92, 0.14], [3.6, 8.2, 2.74], [5.81, 9.22, 1.69], [6.76, 8.3, 9.51], [0.8, 4.14, 3.54], [9.16, 1.17, 2.11], [1.54, 10.13, 7.49], [9.42, 8.51, 4.56], [10.18, 10.94, 3.85], [2.95, 9.16, 0.29], [7.09, 6.26, 7.96], [6.13, 4.57, 0.16], [3.97, 9.12, 5.77], [10.91, 6.21, 2.6], [1.48, 7.27, 1.31], [7.91, 1.39, 7.04], [9.58, 6.47, 6.4], [4.04, 1.2, 10.55], [1.33, 2.22, 5.04], [6.9, 6.87, 0.37], [4.69, 10.45, 3.61], [10.36, 7.48, 0.45], [0.23, 1.86, 2.85], [5.81, 1.51, 8.69], [10.93, 10.03, 10.15], [6.12, 0.49, 1.37], [3.34, 0.5, 5.43], [0.22, 5.16, 7.47], [9.69, 4.79, 4.39], [5.66, 6.07, 2.65], [4.61, 6.64, 5.46], [6.16, 11.09, 5.93], [8.07, 4.33, 6.43], [10.46, 2.69, 0.22], [10.6, 3.63, 9.22], [0.37, 6.21, 5.07], [0.34, 7.77, 7.23], [7.96, 0.91, 4.43], [3.81, 6.65, 0.59], [1.76, 11.27, 9.79], [5.36, 8.03, 7.42], [11.32, 6.08, 9.9], [5.52, 4.29, 7.1], [8.36, 10.22, 9.08], [0.36, 9.5, 5.22], [2.95, 7.28, 7.18], [5.98, 8.08, 4.06], [5.81, 10.66, 9.94], [3.57, 3.08, 6.04], [8.63, 1.82, 9.91], [3.87, 11.14, 8.32], [9.61, 7.96, 9.39], [8.77, 5.7, 10.51]], "P": [[1.33, 2.65, 3.52], [4.14, 7.76, 6.44]], "Si": [[0.29, 11.42, 10.45], [5.75, 6.25, 4.26], [11.17, 5.3, 3.89], [11.41, 7.48, 1.72], [5.09, 3.55, 5.72], [9.84, 9.54, 9.08], [5.94, 7.15, 8.73], [10.12, 2.37, 10.12], [7.12, 9.77, 10.06], [2.27, 11.38, 8.26], [6.8, 10.52, 1.43], [7.63, 5.39, 0.21], [11.23, 6.4, 6.57], [7.03, 4.67, 7.64], [7.01, 1.04, 5.78], [9.97, 6.77, 10.44], [8.82, 0.14, 3.28], [0.34, 4.71, 9.05], [5.0, 8.96, 3.09], [10.64, 9.39, 4.07], [2.6, 1.77, 6.0], [0.32, 9.34, 6.82], [8.68, 5.46, 5.48], [4.87, 0.44, 9.43], [3.01, 7.9, 1.24]]}}, "density": {"method": "The volume that VASP's r²SCAN+rVV10 gave after the learned potential's quench.", "known_error": "It was 4% from the measured density (root mean square) in 45 oxide glasses and dense films.", "g_per_cm3": 3.07}, "thermal_conductivity": {"method": "Calculated by the harmonic theory of Allen and Feldman, in r²SCAN+rVV10 without spin, by our plane-wave PAW DFT code. That relaxed the cell's atoms again at its volume, to 0.003 eV/Å, and found its force constants by perturbation theory, at 500 eV and Γ. They were interpolated to 4×4×4 wavevectors, with the long-ranged forces of the Born charges. A mode's diffusivity sums its couplings to the others by the heat flux, and we gave that sum's delta function a Gaussian's standard deviation of 1.4 meV, which is four spacings of the lower half of the modes. The modes have Bose–Einstein statistics, and the structure is frozen at every temperature. Anharmonicity, the long free paths of sound waves, any electrons' heat and a film's interfaces are left out.", "known_error": "It usually reads low, and it failed its check on films. For about 55 bulk oxide glasses at room temperature, it gave a median 0.8 of the measured value, and 0.65 to 1.1 for eight in ten. About a quarter of those were measured as diffusivities, which we multiplied by our own heat capacities. For 19 oxide and nitride films the median was 0.8 too, but that range was 0.5 to 1.6, and it predicted the changes between one laboratory's films no better than assuming none. In–Zn and In–Ga–Zn oxides read 0.45 to 0.75, and no oxide of Hf or Zr could be checked. Other temperatures are nearly unchecked, and the cold values can be much lower still, as Si₃N₄'s was at 100 K.", "at_300_k_w_per_m_k": 0.783, "along_x_y_and_z_at_300_k_w_per_m_k": [0.735, 0.792, 0.821], "by_temperature_w_per_m_k": {"100 K": 0.39, "150 K": 0.541, "200 K": 0.647, "250 K": 0.724, "300 K": 0.783, "400 K": 0.862, "500 K": 0.912, "600 K": 0.945}}, "dielectric_response": {"method": "Perturbation theory in r²SCAN+rVV10 by our DFT code, on a shifted 2×2×2 mesh, with the ions' part from the harmonic modes at Γ. One soft mode can dominate that part in a cell.", "known_error": "These weren't themselves checked against measurements. In 356 oxide cells both constants were a median 2% above those of a method in VASP, whose static constant erred by about 25% against measured oxides. That one was 1.6 to 1.8 times too high for five of nine films with much La or Zr, and only 0.4 to 0.6 of the four highest measured constants, those of Nb₂O₅, SrTa₂O₆, LaLuO₃ and a bismuth borate.", "electronic_dielectric_constant": 2.45, "static_dielectric_constant": 6.05, "mean_born_charges_e": {"Al": 2.68, "Ba": 2.6, "O": -1.69, "P": 3.59, "Si": 3.19}}, "run_times": ["r²SCAN+rVV10 relaxation, perturbation theory with a field and Allen–Feldman sums in our DFT code (104 atoms): 521 s on 16 vCPUs (AMD EPYC)."]}